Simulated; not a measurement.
{"formula": "C15H15Br2NO4", "space_group": "P-1", "property": "electric field gradients and quadrupole couplings", "method": {"name": "r²SCAN+rVV10", "program": "dft", "known_error": "In our tests on 74 crystals, 83 quadrupole couplings of various elements lay typically 10% from the measured ones, and within 25% four times in five, though small ones can be far off."}, "notes": ["The gradients are for atoms at rest. Vzz is the tensor's principal value of largest size. A coupling is the size of eQVzz/h, for the isotope's tabulated quadrupole moment Q (Stone, IAEA, INDC(NDS)-0833, 2021). A site's number counts its element's sites in the structure's order.", "Our tests had no ²H, and no ¹⁴N in a molecule. Where water or a CH₃, NH₃ or NH₄ group turns, a measured coupling is an average, and can be far smaller.", "The remaining notes are on the crystal's structure and ground state.", "In a crystal of molecules, the gap in r²SCAN+rVV10 was typically 35 to 45% narrower than by G₀W₀ in our tests."], "caution": "Some of these results are doubtful; see the notes after them.", "values": {"sites": {"C1": {"Vzz_1e21_V_per_m2": -2.04, "asymmetry": 0.93}, "C2": {"Vzz_1e21_V_per_m2": 5.49, "asymmetry": 0.04}, "C3": {"Vzz_1e21_V_per_m2": 0.87, "asymmetry": 0.55}, "C4": {"Vzz_1e21_V_per_m2": 0.8, "asymmetry": 0.24}, "C5": {"Vzz_1e21_V_per_m2": -3.27, "asymmetry": 0.14}, "C6": {"Vzz_1e21_V_per_m2": -2.75, "asymmetry": 0.32}, "C7": {"Vzz_1e21_V_per_m2": 0.87, "asymmetry": 0.78}, "C8": {"Vzz_1e21_V_per_m2": 4.99, "asymmetry": 0.09}, "C9": {"Vzz_1e21_V_per_m2": 2.05, "asymmetry": 0.5}, "C10": {"Vzz_1e21_V_per_m2": -3.11, "asymmetry": 0.91}, "C11": {"Vzz_1e21_V_per_m2": 0.79, "asymmetry": 0.51}, "C12": {"Vzz_1e21_V_per_m2": 2.0, "asymmetry": 0.31}, "C13": {"Vzz_1e21_V_per_m2": 2.63, "asymmetry": 0.99}, "C14": {"Vzz_1e21_V_per_m2": 2.36, "asymmetry": 0.33}, "C15": {"Vzz_1e21_V_per_m2": 2.98, "asymmetry": 0.83}, "H1": {"Vzz_1e21_V_per_m2": 2.77, "asymmetry": 0.04, "isotope": "2H", "quadrupole_coupling_size_MHz": 0.191, "highest_NQR_line_MHz": 0.146}, "H2": {"Vzz_1e21_V_per_m2": 2.8, "asymmetry": 0.04, "isotope": "2H", "quadrupole_coupling_size_MHz": 0.193, "highest_NQR_line_MHz": 0.147}, "H3": {"Vzz_1e21_V_per_m2": 2.96, "asymmetry": 0.07, "isotope": "2H", "quadrupole_coupling_size_MHz": 0.205, "highest_NQR_line_MHz": 0.157}, "H4": {"Vzz_1e21_V_per_m2": 2.84, "asymmetry": 0.02, "isotope": "2H", "quadrupole_coupling_size_MHz": 0.197, "highest_NQR_line_MHz": 0.148}, "H5": {"Vzz_1e21_V_per_m2": 2.76, "asymmetry": 0.11, "isotope": "2H", "quadrupole_coupling_size_MHz": 0.191, "highest_NQR_line_MHz": 0.148}, "H6": {"Vzz_1e21_V_per_m2": 2.8, "asymmetry": 0.09, "isotope": "2H", "quadrupole_coupling_size_MHz": 0.193, "highest_NQR_line_MHz": 0.149}, "H7": {"Vzz_1e21_V_per_m2": 2.76, "asymmetry": 0.04, "isotope": "2H", "quadrupole_coupling_size_MHz": 0.19, "highest_NQR_line_MHz": 0.145}, "H8": {"Vzz_1e21_V_per_m2": 2.92, "asymmetry": 0.06, "isotope": "2H", "quadrupole_coupling_size_MHz": 0.202, "highest_NQR_line_MHz": 0.154}, "H9": {"Vzz_1e21_V_per_m2": 2.79, "asymmetry": 0.04, "isotope": "2H", "quadrupole_coupling_size_MHz": 0.193, "highest_NQR_line_MHz": 0.147}, "H10": {"Vzz_1e21_V_per_m2": 2.81, "asymmetry": 0.02, "isotope": "2H", "quadrupole_coupling_size_MHz": 0.194, "highest_NQR_line_MHz": 0.147}, "H11": {"Vzz_1e21_V_per_m2": 2.8, "asymmetry": 0.03, "isotope": "2H", "quadrupole_coupling_size_MHz": 0.193, "highest_NQR_line_MHz": 0.147}, "H12": {"Vzz_1e21_V_per_m2": 2.81, "asymmetry": 0.03, "isotope": "2H", "quadrupole_coupling_size_MHz": 0.194, "highest_NQR_line_MHz": 0.147}, "H13": {"Vzz_1e21_V_per_m2": 2.78, "asymmetry": 0.03, "isotope": "2H", "quadrupole_coupling_size_MHz": 0.192, "highest_NQR_line_MHz": 0.146}, "H14": {"Vzz_1e21_V_per_m2": 2.63, "asymmetry": 0.09, "isotope": "2H", "quadrupole_coupling_size_MHz": 0.182, "highest_NQR_line_MHz": 0.141}, "H15": {"Vzz_1e21_V_per_m2": 2.86, "asymmetry": 0.05, "isotope": "2H", "quadrupole_coupling_size_MHz": 0.198, "highest_NQR_line_MHz": 0.151}, "O1": {"Vzz_1e21_V_per_m2": 15.8, "asymmetry": 0.36, "isotope": "17O", "quadrupole_coupling_size_MHz": 9.77, "highest_NQR_line_MHz": 2.86}, "O2": {"Vzz_1e21_V_per_m2": -14.3, "asymmetry": 0.21, "isotope": "17O", "quadrupole_coupling_size_MHz": 8.87, "highest_NQR_line_MHz": 2.64}, "O3": {"Vzz_1e21_V_per_m2": 15.8, "asymmetry": 0.46, "isotope": "17O", "quadrupole_coupling_size_MHz": 9.75, "highest_NQR_line_MHz": 2.82}, "O4": {"Vzz_1e21_V_per_m2": -14.9, "asymmetry": 0.03, "isotope": "17O", "quadrupole_coupling_size_MHz": 9.24, "highest_NQR_line_MHz": 2.77}, "N": {"Vzz_1e21_V_per_m2": -6.52, "asymmetry": 0.1, "isotope": "14N", "quadrupole_coupling_size_MHz": 3.22, "highest_NQR_line_MHz": 2.5}, "Br1": {"Vzz_1e21_V_per_m2": 78.6, "asymmetry": 0.11, "Vzz_axis": "towards a neighbouring C", "isotope": "79Br", "quadrupole_coupling_size_MHz": 586, "highest_NQR_line_MHz": 294}, "Br2": {"Vzz_1e21_V_per_m2": 75.7, "asymmetry": 0.11, "Vzz_axis": "towards a neighbouring C", "isotope": "79Br", "quadrupole_coupling_size_MHz": 565, "highest_NQR_line_MHz": 283}}}, "structure": {"cell": {"a": 6.872, "b": 10.629, "c": 11.43, "alpha": 99.59, "beta": 94.57, "gamma": 104.61}, "sites": [["C", "2i", 0.0646, 0.2941, 0.2395], ["C", "2i", 0.0753, 0.7682, 0.9716], ["C", "2i", 0.0927, 0.1701, -0.0081], ["C", "2i", 0.1194, 0.6834, 0.0592], ["C", "2i", 0.1405, 0.5348, 0.3229], ["C", "2i", 0.2057, 0.4046, 0.45], ["C", "2i", 0.217, 0.6173, 0.4305], ["C", "2i", 0.2196, 0.9496, 0.3868], ["C", "2i", 0.2254, 0.3, 0.5038], ["C", "2i", 0.2469, 0.7601, 0.4593], ["C", "2i", 0.2679, 0.868, 0.9553], ["C", "2i", 0.2599, 0.5367, 0.5132], ["C", "2i", 0.3008, 0.3302, 0.6245], ["C", "2i", 0.3371, 0.5654, 0.6337], ["C", "2i", 0.3558, 0.4612, 0.6882], ["H", "2i", -0.0192, 0.6089, 0.0662], ["H", "2i", 0.0417, 0.1054, 0.9043], ["H", "2i", 0.0901, 0.5567, 0.239], ["H", "2i", 0.1318, 0.1119, 0.0553], ["H", "2i", 0.1452, 0.9802, 0.4631], ["H", "2i", 0.152, 0.9715, 0.306], ["H", "2i", 0.1762, 0.7457, 0.1473], ["H", "2i", 0.1832, 0.1995, 0.4542], ["H", "2i", 0.2273, 0.2469, -0.0164], ["H", "2i", 0.2391, 0.9273, 0.8902], ["H", "2i", 0.2332, 0.6337, 0.0307], ["H", "2i", 0.3309, 0.934, 1.0411], ["H", "2i", 0.3802, 0.8167, 0.9265], ["H", "2i", 0.3813, 0.9996, 0.405], ["H", "2i", 0.3809, 0.6665, 0.6829], ["O", "2i", 0.0022, 0.6694, 0.8578], ["O", "2i", 0.0713, 0.185, 0.253], ["O", "2i", 0.1873, 0.8082, 0.3653], ["O", "2i", 0.3164, 0.8279, 0.5575], ["N", "2i", 0.1328, 0.4059, 0.3326], ["Br", "2i", 0.3263, 0.1878, 0.6984], ["Br", "2i", 0.4629, 0.5039, 0.8524]], "relaxed_in": "r²SCAN+rVV10", "starting_structure": "a measured one from the Crystallography Open Database"}, "ground_state": {"method": "r²SCAN+rVV10", "program": "dft", "energy_above_hull_meV_per_atom": 241, "magnetic_order": "none"}, "notes_on_the_results": {"notes": ["By Löwdin's projections, Br1's p orbital along the axis of Vzz holds 1.18 electrons, and the two across it 1.94 each on average; Br2's p orbital along the axis of Vzz holds 1.20 electrons, and the two across it 1.94 each on average. These counts move charge from anions to cations, so they compare only between sites with like neighbours, and to about 0.03 electron. In our tests such counts followed large changes of a gradient, but not always those of about 10%.", "Where the asymmetry is near 1, Vzz's sign and axis say little."]}, "run_times": {"this_property": ["r²SCAN+rVV10 single point with electric field gradients (74 atoms, 60 k-points): 78 s on 16 vCPUs (Intel Xeon).", "r²SCAN+rVV10 single point (74 atoms, 60 k-points): 1.7 min on 16 vCPUs (Intel Xeon).", "Together these used 48 vCPU-minutes."]}}